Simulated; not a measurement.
{"formula": "K3Tl3PbBr8", "space_group": "R-3m", "property": "effective masses", "method": {"name": "r²SCAN+rVV10 without spin–orbit coupling or phonons, as the bare bands' conductivity masses, averaged over each edge's carriers at 300 K", "program": "The DFT code and BoltzTraP2 26.3.1", "known_error": "Without spin–orbit coupling, masses in compounds of Tl, Pb, Bi, Po or At can be far off, and in our tests on two lead chalcogenides were about four times the measured ones or more."}, "notes": ["A carrier's mass is the harmonic mean over directions.", "The distance to the next band is the least at one k-point, among the states within 0.1 eV of the edge.", "Spin–orbit coupling on its heavy atoms can change the masses markedly.", "Coordinates of k are in the reciprocal axes of the conventional cell.", "The remaining notes are on the crystal's structure and ground state.", "Without spin–orbit coupling, the gap in r²SCAN+rVV10 of a halide of Tl or Pb is typically about 10% too narrow.", "With spin–orbit coupling a gap in r²SCAN+rVV10 is usually too narrow, so it needn't be nearer the real one than the gap without."], "caution": "Some of these results are doubtful; see the notes after them.", "structure": {"cell": {"a": 9.275, "c": 22.74}, "sites": [["K", "9d", 0.5, 0, 0.5], ["Tl", "9e", 0.5, 0, 0], ["Pb", "3b", 0, 0, 0.5], ["Br", "6c", 0, 0, 0.2476], ["Br", "18h", 0.1563, 0.8437, 0.5758]], "relaxed_in": "r²SCAN+rVV10", "starting_structure": "a calculated one from the Alexandria database"}, "values": {"electron_mass_mₑ": 0.68, "electron_masses_by_direction_mₑ": {"in the ab plane": 0.86, "along c": 0.48}, "electron_density_of_states_mass_mₑ": 1.6, "effective_density_of_conduction_states_at_300_K_per_cm3": 5.2e+19, "conduction_bottom_at": "zone-boundary point k = (0.5, 0, 0.5)", "distance_to_the_next_conduction_band_eV": 0.16, "hole_mass_mₑ": 1.6, "hole_masses_by_direction_mₑ": {"in the ab plane": 2.9, "along c": 0.84}, "hole_density_of_states_mass_mₑ": 1.6, "effective_density_of_valence_states_at_300_K_per_cm3": 5.3e+19, "valence_top_at": "zone-boundary point k = (0, 0, 1.5)", "distance_to_the_next_valence_band_eV": 0.06}, "ground_state": {"method": "r²SCAN+rVV10", "program": "dft", "energy_above_hull_meV_per_atom": 33, "magnetic_order": "none"}, "notes_on_the_results": {"notes": ["With spin–orbit coupling the conduction bottom is at Γ, so the electrons' masses may differ from these."]}, "run_times": {"this_property": ["r²SCAN+rVV10 single point with band energies, 6 runs (15 atoms, 16 k-points): from 7 s (bands at 16 k-points) to 60 s (bands at 320 k-points) on 16 vCPUs, summing to 2.5 min.", "BoltzTraP2, band interpolation and Boltzmann transport (15 atoms, 8 bands, 381 irreducible k-points): 6 s on 4 vCPUs (AMD EPYC).", "Together these used 40 vCPU-minutes."]}}